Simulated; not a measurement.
{"material": "AuPb₂ on diamond(110)", "family": "contacts to diamond", "design": {"semiconductor": "diamond", "face": "(110)", "contact": "AuPb2", "termination": null}, "name": "AuPb₂ on diamond(110)", "semiconductor": "diamond", "semiconductor_face": "(110)", "contact": "AuPb2", "contact_structure": "relaxed from COD 9009123", "contact_space_group": "I4/mcm", "spin": "none, so any magnetic order is left out", "terminating_element": null, "segregated_element": null, "method": "Periodic cells of alternating semiconductor and contact, each with two interfaces and its own orientation of the contact, which takes the strain. The learned potential PET-MAD chose each cell's endings and arrangement. Our DFT code then relaxed all but the semiconductor's middle in r²SCAN (PAW, 480 eV). A barrier joins r²SCAN's Fermi level to the bulk's HSE06 band edges through the electrostatic potential in that middle, with spin–orbit coupling in the valence edge. It and the interface energy are means of the cell's two interfaces. The interface energy is against the bulk semiconductor and the strained contact, whose strain energy is the learned potential's, at the chemical potentials given, which are in the middle of any range that is left free, and against the pure element for any added atoms. That with no reservoir has each cell at the potentials that favour it least, of those that the two crystals allow. A relaxation has settled once its forces are under 0.12 eV/Å and the next step promises under 0.03 eV, or once they are under 0.35 eV/Å and two steps have gained under 0.03 eV.", "check_against_measurements": {"summary": "This method failed its comparison with measurements on such contacts. Against published hole barriers of 38 contacts on bare or terminated diamond, it was 0.62 eV off (root mean square), and 0.31 eV too high on average. The difference between two contacts or terminations was 0.66 eV off, which ties with the 0.67 eV of predicting none. Compounds and interface energies are unchecked. That comparison came before terminated faces were made to keep their order, and a rerun of most of those cases was no better. The calculated gap is 5.30 eV, against a measured 5.47 (as quoted by Baumann and Nemanich, Journal of Applied Physics 83, 2072, 1998). So these values are this method's, and aren't known to be a real contact's.", "properties": {}}, "notes": ["with one cell, the barrier is that of the arrangement found, and another search could give a different one", "every interface is clean and at 0 K; the search lets the outer 3 to 4 Å of each crystal mix, which for a reactive metal can take up most or all of the contact, as that may be only 11 Å thick", "the search is short and can miss the lowest arrangement, and the barriers have no image lowering or band bending", "the k-mesh is shifted to leave out the zone's centre, so states at a band's very edge aren't sampled; a negative barrier means that the Fermi level lies in the band, and its size is rough", "VASP supplied the band edges' small steps from the k-mesh to the true extrema, and the spin–orbit shift"], "electron_barrier_eV": 3.86, "hole_barrier_eV": 1.44, "hse06_band_gap_eV": 5.3, "interface_energy_J_per_m2": 4.37, "interface_energy_with_no_reservoir_J_per_m2": 4.41, "values_are": "means over the cells", "cells_without_a_result": 0, "barrier_standard_error_eV": 0.14, "barrier_standard_error_is": "from the 0.14 eV by which such a contact's cells usually scatter", "chemical_potentials_against_the_elements_eV": {"C": 0.0, "Au": -0.12, "Pb": -0.06}, "cells": [{"contact_face": "(001)", "contact_strains_percent": [2.1, -3.7], "area_angstrom2": 53.8, "formula": "C144Au8Pb20", "electron_barrier_eV": 3.86, "hole_barrier_eV": 1.44, "interface_energy_J_per_m2": 4.37, "k_mesh": [4, 4, 1], "largest_force_eV_per_angstrom": 0.244, "relaxation_settled": true, "thickest_mixed_layer_angstrom": 0.0, "contact_atoms": 28, "contact_atoms_over_3.6_angstrom_from_the_semiconductors": 20, "structure_from_the_learned_potential": {"lattice_angstrom": [[0.0, 7.121, 0.0], [-7.553, 0.0, 0.0], [-1.324, -1.78, 29.994]], "species": ["Pb", "Pb", "Pb", "Pb", "Au", "Au", "Pb", "Pb", "Pb", "Pb", "C", "C", "C", "C", "C", "C", "C", "C", "C", "C", "C", "C", "C", "C", "C", "C", "C", "C", "C", "C", "C", "C", "C", "C", "C", "C", "C", "C", "C", "C", "C", "C", "C", "C", "C", "C", "C", "C", "C", "C", "C", "C", "C", "C", "C", "C", "C", "C", "C", "C", "C", "C", "C", "C", "C", "C", "C", "C", "C", "C", "C", "C", "C", "C", "C", "C", "C", "C", "C", "C", "C", "C", "C", "C", "C", "C", "C", "C", "C", "C", "C", "C", "C", "C", "C", "C", "C", "C", "C", "C", "C", "C", "C", "C", "C", "C", "C", "C", "C", "C", "C", "C", "C", "C", "C", "C", "C", "C", "C", "C", "C", "C", "C", "C", "C", "C", "C", "C", "C", "C", "C", "C", "C", "C", "C", "C", "C", "C", "C", "C", "C", "C", "C", "C", "C", "C", "C", "C", "C", "C", "C", "C", "C", "C", "Pb", "Pb", "Pb", "Pb", "Au", "Au", "Pb", "Pb", "Pb", "Pb", "Au", "Au", "Pb", "Pb", "Pb", "Pb", "Au", "Au"], "cartesian_positions_angstrom": [[-5.333, 6.788, -12.115], [-1.554, 1.214, -12.113], [-2.858, 4.612, -11.978], [-6.633, 3.392, -11.98], [-0.406, 5.978, -10.708], [-4.183, 2.025, -10.708], [-6.148, 0.32, -8.744], [-2.38, 0.56, -8.743], [-1.039, 3.894, -8.734], [-4.816, 4.117, -8.742], [-0.008, 2.609, -6.907], [-1.247, 5.389, -6.897], [-3.805, 5.393, -6.896], [-6.291, 1.83, -6.904], [-5.024, 2.626, -6.909], [-2.53, 6.165, -6.899], [-3.751, 1.852, -6.87], [-1.263, 1.803, -6.864], [-7.539, 6.175, -6.89], [-5.058, 6.196, -6.871], [-2.499, 2.615, -6.828], [-6.3, 5.399, -6.836], [-3.775, 0.874, -5.679], [-0.003, 3.558, -5.683], [-3.775, 4.445, -5.672], [-7.546, 0.012, -5.684], [-1.263, 0.86, -5.668], [-2.513, 3.595, -5.675], [-6.293, 0.889, -5.676], [-6.291, 4.419, -5.677], [-5.038, 0.022, -5.681], [-1.253, 4.445, -5.662], [-2.526, 7.116, -5.676], [-5.027, 3.562, -5.668], [-6.29, 1.786, -4.409], [-3.781, 5.348, -4.409], [0.0, 2.667, -4.406], [-1.258, 1.777, -4.405], [-3.763, 1.779, -4.406], [-1.26, 5.338, -4.405], [-6.3, 5.336, -4.399], [-7.557, 6.228, -4.406], [-5.024, 2.666, -4.406], [-5.044, 6.234, -4.409], [-2.512, 2.674, -4.406], [-2.517, 6.228, -4.407], [0.0, 0.0, -3.147], [-1.259, 4.451, -3.147], [0.0, 3.561, -3.147], [-1.259, 0.89, -3.147], [-5.036, 0.0, -3.147], [-6.294, 4.451, -3.147], [-5.036, 3.561, -3.147], [-6.294, 0.89, -3.147], [-2.518, 0.0, -3.147], [-3.777, 4.451, -3.147], [-2.518, 3.561, -3.147], [-3.777, 0.89, -3.147], [-6.294, 1.78, -1.888], [0.0, 6.231, -1.888], [-6.294, 5.341, -1.888], [0.0, 2.67, -1.888], [-3.777, 1.78, -1.888], [-5.036, 6.231, -1.888], [-3.777, 5.341, -1.888], [-5.036, 2.67, -1.888], [-1.259, 1.78, -1.888], [-2.518, 6.231, -1.888], [-1.259, 5.341, -1.888], [-2.518, 2.67, -1.888], [-5.036, 3.561, -0.629], [-6.294, 0.89, -0.629], [-5.036, 0.0, -0.629], [-6.294, 4.451, -0.629], [-2.518, 3.561, -0.629], [-3.777, 0.89, -0.629], [-2.518, 0.0, -0.629], [-3.777, 4.451, -0.629], [0.0, 3.561, -0.629], [-1.259, 0.89, -0.629], [0.0, 0.0, -0.629], [-1.259, 4.451, -0.629], [-3.777, 5.341, 0.629], [-5.036, 2.67, 0.629], [-3.777, 1.78, 0.629], [-5.036, 6.231, 0.629], [-1.259, 5.341, 0.629], [-2.518, 2.67, 0.629], [-1.259, 1.78, 0.629], [-2.518, 6.231, 0.629], [-6.294, 5.341, 0.629], [-7.553, 2.67, 0.629], [-6.294, 1.78, 0.629], [-7.553, 6.231, 0.629], [-2.518, 0.0, 1.888], [-3.777, 4.451, 1.888], [-2.518, 3.561, 1.888], [-3.777, 0.89, 1.888], [0.0, 0.0, 1.888], [-1.259, 4.451, 1.888], [0.0, 3.561, 1.888], [-1.259, 0.89, 1.888], [-5.036, 0.0, 1.888], [-6.294, 4.451, 1.888], [-5.036, 3.561, 1.888], [-6.294, 0.89, 1.888], [-1.259, 1.78, 3.147], [-2.518, 6.231, 3.147], [-1.259, 5.341, 3.147], [-2.518, 2.67, 3.147], [-6.294, 1.78, 3.147], [-7.553, 6.231, 3.147], [-6.294, 5.341, 3.147], [-7.553, 2.67, 3.147], [-3.777, 1.78, 3.147], [-5.036, 6.231, 3.147], [-3.777, 5.341, 3.147], [-5.036, 2.67, 3.147], [-6.297, 0.888, 4.405], [-1.258, 4.456, 4.409], [-3.779, 4.448, 4.402], [-3.777, 0.891, 4.404], [-2.516, 3.566, 4.406], [-6.304, 4.451, 4.402], [-1.263, 0.89, 4.41], [-5.033, 0.004, 4.407], [-7.56, 3.561, 4.406], [-0.008, 0.001, 4.409], [-2.52, 7.121, 4.404], [-5.042, 3.567, 4.407], [-6.29, 1.78, 5.67], [-2.518, 2.667, 5.665], [-2.528, 6.205, 5.672], [-3.781, 1.812, 5.671], [-3.785, 5.332, 5.673], [-7.555, 2.633, 5.668], [-6.297, 5.362, 5.67], [-0.002, 6.229, 5.675], [-5.032, 6.215, 5.676], [-1.258, 5.36, 5.681], [-1.266, 1.783, 5.679], [-5.041, 2.672, 5.676], [-3.768, 0.839, 6.83], [-7.547, 3.606, 6.829], [-6.313, 4.418, 6.862], [-2.53, 0.032, 6.863], [-5.011, 0.065, 6.872], [-1.235, 4.386, 6.872], [-2.504, 3.611, 6.897], [-6.282, 0.836, 6.901], [-3.778, 4.394, 6.902], [-0.003, 0.052, 6.899], [-5.052, 3.623, 6.896], [-1.272, 0.83, 6.899], [-6.086, 2.338, 8.731], [-2.308, 2.108, 8.731], [-7.416, 5.657, 8.742], [-3.64, 5.911, 8.74], [-5.474, 0.238, 10.713], [-1.709, 4.202, 10.713], [-0.386, 1.607, 11.969], [-4.159, 2.83, 11.98], [-6.634, 5.008, 12.124], [-2.862, 6.548, 12.131], [-1.666, 4.006, 13.561], [-5.472, 0.426, 13.56], [-4.255, 5.055, 14.988], [-0.485, 6.504, 14.994], [-6.678, 2.858, 15.008], [-2.912, 1.58, 15.001], [-5.468, 0.4, 16.435], [-1.7, 4.031, 16.435]]}, "structure_relaxed_in_r2scan": {"lattice_angstrom": [[0.0, 7.121, 0.0], [-7.553, 0.0, 0.0], [-1.39, -1.783, 30.169]], "species": ["Pb", "Pb", "Pb", "Pb", "Au", "Au", "Pb", "Pb", "Pb", "Pb", "C", "C", "C", "C", "C", "C", "C", "C", "C", "C", "C", "C", "C", "C", "C", "C", "C", "C", "C", "C", "C", "C", "C", "C", "C", "C", "C", "C", "C", "C", "C", "C", "C", "C", "C", "C", "C", "C", "C", "C", "C", "C", "C", "C", "C", "C", "C", "C", "C", "C", "C", "C", "C", "C", "C", "C", "C", "C", "C", "C", "C", "C", "C", "C", "C", "C", "C", "C", "C", "C", "C", "C", "C", "C", "C", "C", "C", "C", "C", "C", "C", "C", "C", "C", "C", "C", "C", "C", "C", "C", "C", "C", "C", "C", "C", "C", "C", "C", "C", "C", "C", "C", "C", "C", "C", "C", "C", "C", "C", "C", "C", "C", "C", "C", "C", "C", "C", "C", "C", "C", "C", "C", "C", "C", "C", "C", "C", "C", "C", "C", "C", "C", "C", "C", "C", "C", "C", "C", "C", "C", "C", "C", "C", "C", "Pb", "Pb", "Pb", "Pb", "Au", "Au", "Pb", "Pb", "Pb", "Pb", "Au", "Au", "Pb", "Pb", "Pb", "Pb", "Au", "Au"], "cartesian_positions_angstrom": [[-5.317, 6.742, -12.167], [-1.546, 1.262, -12.174], [-2.796, 4.573, -12.007], [-6.58, 3.432, -11.999], [-0.417, 5.992, -10.772], [-4.19, 2.021, -10.772], [-6.179, 0.297, -8.762], [-2.401, 0.598, -8.759], [-0.892, 3.93, -8.747], [-4.668, 4.082, -8.749], [-0.013, 2.606, -6.875], [-1.247, 5.393, -6.882], [-3.789, 5.403, -6.879], [-6.295, 1.842, -6.889], [-5.025, 2.625, -6.879], [-2.52, 6.168, -6.891], [-3.755, 1.862, -6.843], [-1.276, 1.822, -6.848], [-7.536, 6.161, -6.849], [-5.05, 6.189, -6.854], [-2.511, 2.602, -6.805], [-6.294, 5.419, -6.805], [-3.768, 0.869, -5.683], [-0.004, 3.567, -5.676], [-3.777, 4.455, -5.673], [-7.548, 0.028, -5.684], [-1.262, 0.863, -5.67], [-2.519, 3.607, -5.68], [-6.294, 0.897, -5.676], [-6.294, 4.412, -5.679], [-5.033, 0.032, -5.68], [-1.257, 4.452, -5.67], [-2.519, 7.114, -5.68], [-5.029, 3.569, -5.667], [-6.294, 1.786, -4.403], [-3.778, 5.351, -4.402], [-0.0, 2.667, -4.407], [-1.259, 1.783, -4.403], [-3.772, 1.783, -4.405], [-1.253, 5.344, -4.401], [-6.295, 5.346, -4.402], [-7.55, 6.23, -4.407], [-5.031, 2.665, -4.403], [-5.039, 6.235, -4.411], [-2.518, 2.668, -4.408], [-2.513, 6.227, -4.404], [0.0, 0.0, -3.147], [-1.259, 4.451, -3.147], [0.0, 3.561, -3.147], [-1.259, 0.89, -3.147], [-5.036, 0.0, -3.147], [-6.294, 4.451, -3.147], [-5.036, 3.561, -3.147], [-6.294, 0.89, -3.147], [-2.518, 0.0, -3.147], [-3.777, 4.451, -3.147], [-2.518, 3.561, -3.147], [-3.777, 0.89, -3.147], [-6.294, 1.78, -1.888], [0.0, 6.231, -1.888], [-6.294, 5.341, -1.888], [0.0, 2.67, -1.888], [-3.777, 1.78, -1.888], [-5.036, 6.231, -1.888], [-3.777, 5.341, -1.888], [-5.036, 2.67, -1.888], [-1.259, 1.78, -1.888], [-2.518, 6.231, -1.888], [-1.259, 5.341, -1.888], [-2.518, 2.67, -1.888], [-5.036, 3.561, -0.629], [-6.294, 0.89, -0.629], [-5.036, 0.0, -0.629], [-6.294, 4.451, -0.629], [-2.518, 3.561, -0.629], [-3.777, 0.89, -0.629], [-2.518, 0.0, -0.629], [-3.777, 4.451, -0.629], [0.0, 3.561, -0.629], [-1.259, 0.89, -0.629], [0.0, 0.0, -0.629], [-1.259, 4.451, -0.629], [-3.777, 5.341, 0.629], [-5.036, 2.67, 0.629], [-3.777, 1.78, 0.629], [-5.036, 6.231, 0.629], [-1.259, 5.341, 0.629], [-2.518, 2.67, 0.629], [-1.259, 1.78, 0.629], [-2.518, 6.231, 0.629], [-6.294, 5.341, 0.629], [-7.553, 2.67, 0.629], [-6.294, 1.78, 0.629], [-7.553, 6.231, 0.629], [-2.518, 0.0, 1.888], [-3.777, 4.451, 1.888], [-2.518, 3.561, 1.888], [-3.777, 0.89, 1.888], [0.0, 0.0, 1.888], [-1.259, 4.451, 1.888], [0.0, 3.561, 1.888], [-1.259, 0.89, 1.888], [-5.036, 0.0, 1.888], [-6.294, 4.451, 1.888], [-5.036, 3.561, 1.888], [-6.294, 0.89, 1.888], [-1.259, 1.78, 3.147], [-2.518, 6.231, 3.147], [-1.259, 5.341, 3.147], [-2.518, 2.67, 3.147], [-6.294, 1.78, 3.147], [-7.553, 6.231, 3.147], [-6.294, 5.341, 3.147], [-7.553, 2.67, 3.147], [-3.777, 1.78, 3.147], [-5.036, 6.231, 3.147], [-3.777, 5.341, 3.147], [-5.036, 2.67, 3.147], [-6.295, 0.888, 4.403], [-1.253, 4.45, 4.407], [-3.778, 4.445, 4.403], [-3.777, 0.886, 4.404], [-2.512, 3.566, 4.401], [-6.298, 4.453, 4.406], [-1.258, 0.889, 4.408], [-5.035, 0.005, 4.405], [-7.554, 3.563, 4.405], [-0.002, 0.003, 4.405], [-2.516, 7.123, 4.404], [-5.039, 3.566, 4.405], [-6.285, 1.782, 5.673], [-2.515, 2.669, 5.67], [-2.518, 6.204, 5.674], [-3.777, 1.82, 5.68], [-3.774, 5.331, 5.678], [-7.55, 2.626, 5.679], [-6.289, 5.372, 5.675], [0.002, 6.237, 5.681], [-5.022, 6.208, 5.683], [-1.251, 5.368, 5.684], [-1.261, 1.784, 5.68], [-5.034, 2.671, 5.678], [-3.767, 0.817, 6.809], [-7.545, 3.631, 6.808], [-6.308, 4.413, 6.852], [-2.528, 0.038, 6.854], [-5.007, 0.074, 6.846], [-1.23, 4.377, 6.844], [-2.498, 3.612, 6.885], [-6.276, 0.837, 6.887], [-3.771, 4.391, 6.893], [0.005, 0.057, 6.896], [-5.045, 3.628, 6.882], [-1.265, 0.824, 6.882], [-5.932, 2.301, 8.751], [-2.155, 2.15, 8.75], [-7.415, 5.64, 8.773], [-3.638, 5.93, 8.772], [-5.494, 0.207, 10.762], [-1.716, 4.244, 10.765], [-0.345, 1.643, 11.991], [-4.114, 2.798, 11.997], [-6.654, 4.964, 12.196], [-2.884, 6.599, 12.198], [-1.637, 3.974, 13.634], [-5.419, 0.457, 13.633], [-4.15, 5.07, 15.079], [-0.385, 6.49, 15.076], [-6.621, 2.849, 15.094], [-2.854, 1.59, 15.098], [-5.446, 0.411, 16.522], [-1.65, 4.02, 16.522]]}}], "run_times": ["structure search with the learned potential PET-MAD (172 atoms): 1,359 s on 16 vCPUs (AMD EPYC).", "r²SCAN relaxation in our DFT code (172 atoms): 127 s on 16 vCPUs (AMD EPYC).", "r²SCAN single point in our DFT code (172 atoms): 276 s on 16 vCPUs (AMD EPYC)."]}